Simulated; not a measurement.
{"formula": "Zn2GeO4", "space_group": "R-3", "property": "lattice thermal conductivity", "of": {"temperature_K": 600}, "method": {"name": "the phonons' Boltzmann equation with three-phonon, four-phonon and isotope scattering, and wave-like tunnelling between branches, on forces from r²SCAN", "program": "The DFT code, phono3py 4.13 and FourPhonon 1.3, with our own scripts for the force constants", "known_error": "In our test of r²SCAN near 300 K on 7 crystals with such strongly damped phonons, it was typically a factor of 1.4 from the measured value, and mostly too low."}, "notes": ["The conductivity is a mean over directions, for the perfect lattice as it is at 0 K, whether or not that survives to this temperature.", "The force constants were fitted to the forces in 48 randomly displaced supercells, with Born charges found by perturbation theory with r²SCAN.", "The strongest bonds set the cubic forces' share, which says little of a loosely held atom.", "The carriers' medians are weighted by the heat that each mode carries, and that of the free path needn't be the product of the other two. These medians follow whichever modes still carry the heat, so more scattering can raise them.", "Branches are counted from the lowest at each wavevector.", "The phonons' mesh has 135 wavevectors, and a listed mode's share of the heat is that of all its equivalent wavevectors together. The modes nearest Γ also stand for the longer waves that the mesh misses, so their shares, and those of the lowest frequencies, depend on the mesh. The four-phonon rates are sampled at random, so the lifetime and share of a mode that is scattered mostly that way can be far off.", "Tunnelling between branches is in the conductivity, and is left out of the shares of the heat and of the medians.", "The grains' walls are taken to scatter every phonon. The values by axis within one grain have the bulk crystal's tunnelling.", "An element's sites are numbered in the order in which the structure lists them.", "Wavevectors q are in the reciprocal axes of the conventional cell. After ≡ comes the shortest equivalent one.", "The remaining notes are on the crystal's structure and ground state.", "A real form can lie above another if it is made at high pressure or temperature. DFT can also misrank two forms, as r²SCAN puts rutile above anatase, and hcp Co above bcc.", "The gap in r²SCAN is typically 20 to 30% too narrow, by our tests."], "caution": "Some of these results are doubtful; see the notes after them.", "values": {"conductivity_W_per_m_K": 2.5, "conductivity_by_axis_W_per_m_K": {"a": 2.0, "b": 2.0, "c": 3.5}, "isotopically_pure_conductivity_W_per_m_K": 2.5, "conductivity_in_100_nm_grains_W_per_m_K": 2.1, "conductivity_by_axis_within_one_100_nm_grain_W_per_m_K": {"a": 1.7, "b": 1.7, "c": 2.9}, "frequency_below_which_heat_is_carried_in_100_nm_grains_cm-1": {"50%": 53, "90%": 132}, "percent_of_heat_by_the_lowest_three_branches_in_100_nm_grains": 64, "lattice_thermal_diffusivity_mm2_per_s": 0.87, "isochoric_heat_capacity_MJ_per_m3_K": 2.86, "heat_carriers": {"median_free_path_nm": 20, "median_speed_km_per_s": 2.3, "median_lifetime_ps": 5.9, "percent_of_heat_capacity_that_carries_half_the_heat": 0.64}, "frequency_below_which_heat_is_carried_cm-1": {"50%": 49, "90%": 118}, "percent_of_heat_by_frequency_cm-1": {"0 to 20": 11, "20 to 40": 24, "40 to 60": 32, "60 to 80": 10, "80 to 100": 8, "100 to 120": 5, "120 to 140": 3, "140 to 160": 1, "160 to 180": 1, "over 180": 5}, "percent_of_heat_by_branch": {"1": 22, "2": 34, "3": 15, "4": 3, "5": 2, "6": 2, "7 to 126": 22}, "modes_that_carry_the_most_heat": [{"branch": 1, "at": "q = (1/3, 0, 0)", "equivalent_wavevectors": 6, "frequency_cm-1": 20, "speed_km_per_s": 2.1, "lifetime_ps": 31, "percent_of_heat": 5.2}, {"branch": 3, "at": "q = (1/3, 0, 0)", "equivalent_wavevectors": 6, "frequency_cm-1": 49, "speed_km_per_s": 4.8, "lifetime_ps": 5.7, "percent_of_heat": 4.7}, {"branch": 2, "at": "q = (0, 1/3, 1/5)", "equivalent_wavevectors": 6, "frequency_cm-1": 36, "speed_km_per_s": 3.0, "lifetime_ps": 17, "percent_of_heat": 4.5}, {"branch": 2, "at": "q = (1/3, 0, 0)", "equivalent_wavevectors": 6, "frequency_cm-1": 21, "speed_km_per_s": 2.4, "lifetime_ps": 22, "percent_of_heat": 4.5}, {"branch": 2, "at": "q = (1/3, 0, 1/5)", "equivalent_wavevectors": 6, "frequency_cm-1": 35, "speed_km_per_s": 2.9, "lifetime_ps": 16, "percent_of_heat": 3.9}, {"branch": 3, "at": "q = (0, 0, 1/5)", "equivalent_wavevectors": 2, "frequency_cm-1": 46, "speed_km_per_s": 5.9, "lifetime_ps": 10, "percent_of_heat": 3.3}, {"branch": 1, "at": "q = (0, 0, 1/5)", "equivalent_wavevectors": 2, "frequency_cm-1": 16, "speed_km_per_s": 2.4, "lifetime_ps": 50, "percent_of_heat": 2.7}, {"branch": 2, "at": "q = (0, 0, 1/5)", "equivalent_wavevectors": 2, "frequency_cm-1": 16, "speed_km_per_s": 2.4, "lifetime_ps": 50, "percent_of_heat": 2.7}], "heat_capacity_weighted_anharmonic_linewidth_percent_of_frequency": 4.2, "cubic_forces_at_classical_thermal_displacements_percent_of_harmonic": 25, "four_phonon_percent_of_heat_carrying_phonons_scattering": 24, "tunnelling_percent_of_conductivity": 29}, "structure": {"cell": {"a": 14.249, "c": 9.516}, "sites": [["Zn", "18f", 0.0215, 0.2117, 0.0843], ["Zn", "18f", 0.0243, 0.2152, 0.4172], ["Ge", "18f", 0.0196, 0.2143, 0.7498], ["O", "18f", 0.0027, 0.3279, 0.7485], ["O", "18f", 0.0842, 0.2088, 0.9037], ["O", "18f", 0.0877, 0.2106, 0.5976], ["O", "18f", 0.1015, 0.2142, 0.2501]], "relaxed_in": "r²SCAN", "starting_structure": "a measured one from the Crystallography Open Database"}, "ground_state": {"method": "r²SCAN", "program": "dft", "energy_above_hull_meV_per_atom": 8, "magnetic_order": "none"}, "notes_on_the_results": {"notes": ["The conductivity would be 23% higher without four-phonon scattering, and unchanged in the relaxation-time approximation.", "Our own correction for the longest sound waves, which phono3py's mesh samples poorly, gives 11% of the conductivity.", "Tunnelling isn't calculated again for the mean values without four-phonon scattering, with one isotope of each element and in grains, but is held at 0.72 W/(m K).", "By the fitted force constants, the lowest optical mode at Γ is 65 cm⁻¹, moving the atoms mostly perpendicular to c, with 55% of its kinetic energy on Zn (29% on Zn1 and 27% on Zn2), 27% on Ge and 18% on O; and the lowest mode of the waves that double the cell, at q = (0, 1/2, 1) ≡ (1/2, 1/2, 0), is 35 cm⁻¹, moving the atoms mostly perpendicular to c, with 49% of its kinetic energy on Zn (25% on Zn2 and 24% on Zn1), 26% on Ge and 25% on O. Under 40 cm⁻¹ the fit can be off by tens of cm⁻¹, and can hide a weak instability.", "At 600 K its phonons are strongly damped. Heat then also shifts their frequencies, which is left out, and can change the value by a third or more.", "A separate calculation of its harmonic spectrum, by frozen waves, found no imaginary mode at its own wavevectors.", "The remaining notes are on the crystal's structure and ground state.", "The crystal lies 8 meV per atom above another structure of this formula, one from Alexandria in space group P4_122."]}, "run_times": {"this_property": ["Drawing of randomly displaced supercells: 6 s on 4 vCPUs (AMD EPYC).", "r²SCAN single point, 52 runs: from 11 s (126 atoms, 2 k-points) to 68 s (210 atoms, 4 k-points) on 16 vCPUs (AMD EPYC), summing to 28 min.", "r²SCAN DFPT permittivity and Born charges with their ground state (42 atoms, 3×3×3 k-mesh, further k-points of its own for the field's response): 69 s on 16 vCPUs (AMD EPYC).", "phono3py and FourPhonon, phonon Boltzmann transport with three-phonon scattering and randomly sampled four-phonon processes, after a fit of force constants to given forces (42 atoms, 135 three-phonon q-points): 13 min on 16 vCPUs (AMD EPYC).", "Together these used 11 vCPU-hours."]}}